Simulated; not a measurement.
{"material": "amorphous SiO₂/largely crystalline HfO₂ with an oxide layer of 75% Na and 25% Ti", "family": "dipole layers between amorphous silica and largely crystalline hafnia", "design": {"dopant": "Ti", "codopant": "Na", "share": 75}, "added_cations_1e14_per_cm2": {"Na": 5.44, "Ti": 1.81}, "method": "Learned potentials made this structure. NEP89 quenched the two films, and PET-MAD relaxed them, and then, with every mass set to 25 u, melted the middle of the stack at 5000 K, held it at 3200 K for 4.5 ps, cooled it to 1400 K in 9 ps and then to 100 K, and relaxed it. r²SCAN at 500 eV (PAW, Γ point, dipole correction) then relaxed it for up to 12 steps, towards 0.12 eV/Å. Atoms tagged 0 stayed where the potentials put them, and those tagged 2 moved as one body. The undoped stacks' and crystalline oxides' values were calculated beforehand in the DFT code, with the same PAW files. A threshold shift is the vacuum step of a blank, which is the same stack with a layer of HfO₂, less this stack's.", "check_against_measurements": "This method missed its check: for six elements, differences between mean shifts were 0.32 V off, where 0.25 was allowed and predicting no change gives 0.44. That supports a large change's direction, and not its size. The other quantities are unchecked. No measured shift was compared for Na. Measured with Ti alone, in other stacks: about +0.25 V for 1 nm of its oxide (Maeng et al., Applied Physics Letters 96, 082905, 2010).", "limits": "There is no silicon channel, gate metal or fixed charge, and the layer was put at the interface by hand. The potentials have no explicit long-range electrostatics. PET-MAD's energies favour large dipoles more than r²SCAN's do, so it probably exaggerates differences between layers. The slab's free faces can set its gap. The melt's height is fixed by an assumed volume for each oxide, which the added thickness mostly repeats.", "note": "This is one small glass. Its step scatters from glass to glass by 0.6 to 1.2 V, depending on the layer, so only the mean of many is a prediction. A state's shares are as the DFT code divides it among the atoms, and another division would give other shares.", "zero_of_the_shifts": "The blank only adds HfO₂ to HfO₂, which should shift nothing, yet its vacuum step lies 0.26 ± 0.05 V from that of the stack with no layer, for an unknown cause. So the zero of these shifts is unsure by about that much, and those from the blank were mostly more negative than the measured ones.", "threshold_shift_of_all_cells_V": {"mean": -1.309, "standard_error": 0.075, "cells": 128, "mean_from_the_stack_with_no_layer": -1.045}, "r2SCAN": {"vacuum_step_hafnia_less_silica_eV": -0.266, "slab_gap_eV": 3.046, "highest_filled_state_shares": {"O": 0.93, "Si": 0.04, "Hf": 0.0, "Na": 0.01, "Ti": 0.01}, "lowest_empty_state_shares": {"O": 0.2, "Si": 0.0, "Hf": 0.05, "Na": 0.0, "Ti": 0.75}, "threshold_shift_V": -1.196, "largest_force_left_eV_per_angstrom": 0.092, "dopants": {"Na": {"effective_coordination_number": 4.66, "oxygen_bond_angstrom": 2.362, "share_of_its_oxygens_on_Si": 0.7, "share_of_its_oxygens_on_Hf": 0.43}, "Ti": {"effective_coordination_number": 4.78, "oxygen_bond_angstrom": 1.894, "share_of_its_oxygens_on_Si": 0.2, "share_of_its_oxygens_on_Hf": 0.8}}, "Si_O_Si_bridges": 43, "oxygens_on_one_Si": 10, "O_O_bonds": 0}, "structure_from_the_learned_potentials": {"cell_angstrom": [10.5, 10.5, 28.0], "elements": "O Si O O O O O O O O O O O Si Si Si O O Si Si O O O O Si Si O Si Si O Si O Si O O O O Si O Si Si O O O Si O O O O O Si O O O O O O O Si O Si O Si O O Si Si Si Si O O O Hf O O Hf Hf O O O O O O O O O O O O Hf O O O Hf O Hf O O O O O O Hf O Hf O O Hf Hf Hf O O Hf O O O Hf Hf O O O O Hf O Hf Hf O Hf O Hf O Hf O O Hf Hf O O O Hf O O O Hf Na O O O Ti Na Na Ti Na O O O Na Na O", "tags": "011001110001000011001101111100011001001110000010100101100001111000110011111211222221112122211112112122211122112122221122112121221122211222111212111111111111111", "positions_angstrom": [[9.02, 7.674, 6.161], [7.32, 9.079, 14.008], [3.57, 5.931, 10.724], [6.569, 7.898, 8.771], [5.704, 0.952, 7.812], [2.67, 8.185, 12.357], [4.669, 6.564, 13.001], [2.37, 1.842, 9.639], [7.184, 9.766, 6.223], [5.627, 4.313, 5.595], [6.888, 3.154, 7.479], [1.204, 3.656, 11.576], [9.786, 10.264, 6.12], [10.114, 6.482, 6.499], [3.222, 9.884, 6.441], [6.782, 3.162, 5.851], [7.072, 7.97, 15.219], [2.279, 6.134, 13.986], [4.653, 4.762, 6.86], [9.652, 3.538, 6.135], [6.009, 6.288, 10.63], [0.986, 6.2, 10.666], [3.261, 10.345, 7.993], [5.703, 2.699, 9.87], [4.897, 5.721, 11.643], [2.292, 5.939, 9.734], [1.938, 9.866, 10.34], [1.581, 5.541, 15.382], [9.175, 4.836, 8.757], [6.327, 1.685, 5.361], [5.993, 0.391, 6.289], [6.871, 10.05, 10.301], [2.838, 9.714, 11.767], [0.166, 2.249, 5.994], [3.303, 5.57, 6.436], [9.853, 5.424, 12.661], [5.41, 5.811, 7.826], [2.508, 6.942, 6.853], [2.968, 0.407, 16.722], [5.198, 2.752, 11.41], [7.719, 8.812, 9.539], [2.224, 7.022, 8.446], [3.272, 8.268, 6.361], [9.987, 6.098, 8.091], [8.67, 9.215, 6.651], [1.891, 0.118, 5.82], [8.642, 8.016, 10.509], [4.352, 3.371, 7.697], [5.828, 1.398, 12.114], [10.084, 5.055, 5.689], [0.534, 0.724, 6.523], [9.718, 4.359, 10.176], [1.067, 7.062, 6.142], [2.424, 0.146, 13.012], [5.514, 4.233, 12.037], [8.748, 9.251, 8.273], [8.274, 3.358, 5.28], [9.363, 3.619, 7.719], [5.638, 2.512, 8.286], [3.577, 2.863, 11.493], [5.881, 10.257, 11.577], [3.558, 8.317, 14.894], [0.128, 4.936, 11.395], [4.597, 10.316, 5.721], [0.81, 0.624, 8.153], [6.348, 6.304, 9.026], [2.332, 3.19, 10.486], [3.338, 7.334, 13.627], [2.168, 0.381, 9.042], [7.698, 5.417, 9.021], [4.326, 9.998, 11.167], [2.292, 4.358, 9.324], [0.422, 2.452, 16.746], [2.167, 8.488, 17.368], [7.414, 9.018, 18.992], [2.21, 0.913, 22.288], [2.257, 10.194, 18.554], [3.835, 6.243, 18.775], [3.959, 7.311, 22.72], [3.958, 10.118, 22.66], [7.457, 10.12, 22.668], [7.46, 2.062, 22.718], [3.959, 4.869, 22.665], [7.481, 1.16, 18.877], [5.968, 1.167, 16.887], [3.955, 3.727, 19.083], [9.199, 4.916, 20.712], [4.325, 2.066, 15.078], [9.208, 7.637, 20.904], [9.208, 0.915, 22.29], [5.708, 10.164, 20.707], [9.282, 3.866, 17.006], [0.637, 6.249, 18.409], [5.789, 10.368, 18.613], [0.319, 9.051, 19.006], [2.209, 6.163, 22.292], [0.254, 6.442, 15.654], [5.626, 3.638, 17.212], [9.198, 10.164, 20.706], [1.037, 4.032, 15.225], [7.457, 4.871, 22.674], [5.708, 4.915, 20.711], [5.71, 0.914, 22.292], [5.605, 9.022, 17.096], [4.04, 2.252, 17.221], [4.031, 8.938, 19.048], [3.959, 2.059, 22.718], [0.46, 3.5, 21.192], [9.221, 10.478, 18.523], [2.224, 4.896, 18.526], [2.207, 4.911, 20.71], [0.918, 1.3, 15.205], [3.961, 8.749, 21.189], [2.21, 2.385, 20.901], [5.709, 7.636, 20.907], [2.206, 10.16, 20.705], [4.035, 7.671, 17.349], [9.424, 5.119, 18.593], [0.457, 10.119, 22.658], [0.46, 7.311, 22.718], [7.496, 4.091, 18.973], [2.264, 3.172, 17.319], [0.46, 8.748, 21.188], [0.46, 3.782, 19.073], [7.459, 3.505, 21.195], [0.133, 7.878, 17.103], [7.46, 7.313, 22.721], [3.96, 3.5, 21.192], [0.666, 0.97, 18.268], [7.545, 2.637, 17.37], [0.461, 2.06, 22.717], [9.208, 6.166, 22.295], [5.711, 2.387, 20.906], [2.689, 5.795, 16.58], [5.544, 5.019, 18.63], [5.71, 6.164, 22.296], [9.209, 2.388, 20.904], [0.458, 4.87, 22.663], [5.983, 6.58, 17.429], [2.152, 10.169, 15.052], [4.049, 1.005, 18.828], [2.209, 7.634, 20.903], [9.108, 1.356, 16.941], [7.459, 8.754, 21.192], [9.244, 4.681, 14.78], [0.653, 9.031, 15.367], [7.286, 2.803, 15.273], [7.113, 0.073, 14.629], [6.082, 1.538, 15.035], [0.128, 8.222, 9.658], [9.436, 0.023, 15.027], [7.289, 7.978, 17.064], [0.071, 7.567, 13.588], [6.198, 9.192, 12.759], [8.985, 9.161, 16.981], [8.691, 6.741, 17.609], [2.255, 2.677, 13.759], [8.068, 6.851, 12.175], [8.755, 8.793, 13.445]]}, "structure_after_r2SCAN": {"cell_angstrom": [10.5, 10.5, 28.0], "elements": "O Si O O O O O O O O O O O Si Si Si O O Si Si O O O O Si Si O Si Si O Si O Si O O O O Si O Si Si O O O Si O O O O O Si O O O O O O O Si O Si O Si O O Si Si Si Si O O O Hf O O Hf Hf O O O O O O O O O O O O Hf O O O Hf O Hf O O O O O O Hf O Hf O O Hf Hf Hf O O Hf O O O Hf Hf O O O O Hf O Hf Hf O Hf O Hf O Hf O O Hf Hf O O O Hf O O O Hf Na O O O Ti Na Na Ti Na O O O Na Na O", "tags": "011001110001000011001101111100011001001110000010100101100001111000110011111211222221112122211112112122211122112122221122112121221122211222111212111111111111111", "positions_angstrom": [[9.02, 7.674, 6.161], [7.495, 9.33, 13.75], [3.592, 5.887, 10.725], [6.569, 7.898, 8.771], [5.704, 0.952, 7.812], [2.965, 8.275, 12.147], [4.792, 6.564, 12.977], [2.375, 1.851, 9.624], [7.184, 9.766, 6.223], [5.627, 4.313, 5.595], [6.888, 3.154, 7.479], [1.229, 3.705, 11.544], [9.786, 10.264, 6.12], [10.114, 6.482, 6.499], [3.222, 9.884, 6.441], [6.782, 3.162, 5.851], [7.338, 8.194, 14.926], [2.295, 6.352, 13.686], [4.653, 4.762, 6.86], [9.652, 3.538, 6.135], [6.017, 6.304, 10.613], [1.013, 6.231, 10.641], [3.261, 10.345, 7.993], [5.73, 2.723, 9.853], [4.936, 5.712, 11.626], [2.317, 5.943, 9.729], [1.968, 9.877, 10.317], [1.618, 5.762, 15.08], [9.175, 4.836, 8.757], [6.327, 1.685, 5.361], [5.993, 0.391, 6.289], [6.984, 10.116, 10.221], [3.005, 9.807, 11.632], [0.166, 2.249, 5.994], [3.303, 5.57, 6.436], [9.838, 5.54, 12.569], [5.41, 5.811, 7.826], [2.508, 6.942, 6.853], [3.253, 0.77, 16.388], [5.222, 2.794, 11.384], [7.738, 8.797, 9.524], [2.224, 7.022, 8.446], [3.272, 8.268, 6.361], [9.987, 6.098, 8.091], [8.67, 9.215, 6.651], [1.891, 0.118, 5.82], [8.63, 7.934, 10.461], [4.352, 3.371, 7.697], [5.904, 1.466, 12.072], [10.084, 5.055, 5.689], [0.534, 0.724, 6.523], [9.744, 4.356, 10.157], [1.067, 7.062, 6.142], [2.659, 0.242, 12.88], [5.576, 4.245, 12.02], [8.748, 9.251, 8.273], [8.274, 3.358, 5.28], [9.363, 3.619, 7.719], [5.638, 2.512, 8.286], [3.606, 2.918, 11.432], [5.96, 10.358, 11.455], [3.774, 8.427, 14.707], [0.143, 4.98, 11.36], [4.597, 10.316, 5.721], [0.81, 0.624, 8.153], [6.348, 6.304, 9.026], [2.336, 3.215, 10.446], [3.487, 7.44, 13.465], [2.168, 0.381, 9.042], [7.698, 5.417, 9.021], [4.43, 10.173, 10.933], [2.296, 4.374, 9.277], [0.609, 2.752, 16.415], [2.371, 8.952, 16.893], [7.617, 9.351, 18.619], [2.435, 1.274, 21.911], [2.501, 10.582, 18.204], [4.033, 6.582, 18.349], [4.184, 7.672, 22.343], [4.184, 10.479, 22.284], [7.683, 10.481, 22.292], [7.686, 2.423, 22.342], [4.185, 5.23, 22.289], [7.689, 1.492, 18.518], [6.168, 1.504, 16.522], [4.185, 4.081, 18.698], [9.425, 5.277, 20.335], [4.572, 2.475, 14.714], [9.434, 7.998, 20.528], [9.434, 1.276, 21.914], [5.933, 10.525, 20.33], [9.462, 4.166, 16.693], [0.849, 6.581, 18.077], [5.99, 10.728, 18.24], [0.549, 9.376, 18.631], [2.435, 6.524, 21.916], [0.296, 6.647, 15.384], [5.865, 4.0, 16.832], [9.424, 10.525, 20.33], [1.122, 4.24, 14.909], [7.683, 5.232, 22.297], [5.934, 5.276, 20.335], [5.936, 1.275, 21.915], [5.829, 9.376, 16.72], [4.269, 2.617, 16.853], [4.23, 9.292, 18.659], [4.185, 2.42, 22.342], [0.686, 3.861, 20.816], [9.444, 10.81, 18.162], [2.431, 5.215, 18.152], [2.432, 5.272, 20.333], [1.131, 1.477, 14.965], [4.187, 9.11, 20.813], [2.436, 2.746, 20.524], [5.935, 7.997, 20.53], [2.432, 10.521, 20.328], [4.261, 8.032, 16.966], [9.637, 5.443, 18.248], [0.683, 10.48, 22.281], [0.686, 7.672, 22.342], [7.702, 4.42, 18.62], [2.473, 3.468, 16.962], [0.685, 9.109, 20.812], [0.677, 4.107, 18.698], [7.685, 3.866, 20.819], [0.318, 8.182, 16.766], [7.686, 7.674, 22.344], [4.186, 3.861, 20.815], [0.873, 1.302, 17.951], [7.75, 2.955, 17.02], [0.687, 2.421, 22.341], [9.434, 6.526, 21.919], [5.937, 2.748, 20.53], [2.764, 6.054, 16.22], [5.761, 5.366, 18.259], [5.936, 6.525, 21.92], [9.435, 2.749, 20.528], [0.684, 5.23, 22.287], [6.183, 6.941, 17.083], [2.308, 10.322, 14.886], [4.284, 1.382, 18.496], [2.435, 7.995, 20.526], [9.309, 1.661, 16.582], [7.684, 9.115, 20.816], [9.229, 4.892, 14.579], [0.768, 9.193, 14.969], [7.518, 3.101, 14.898], [7.298, 0.331, 14.337], [6.293, 1.854, 14.663], [0.133, 8.239, 9.707], [9.635, 0.325, 14.622], [7.514, 8.314, 16.781], [0.107, 7.744, 13.308], [6.23, 9.294, 12.637], [9.199, 9.485, 16.634], [8.88, 7.082, 17.344], [2.452, 2.852, 13.609], [7.997, 6.912, 12.21], [8.887, 9.113, 13.066]]}, "run_times": ["melt and quench of 2 cells with the learned potential PET-MAD, 64 runs (159 atoms): 2,550 to 6,234 s each on 4 vCPUs (AMD EPYC, Intel Xeon).", "r²SCAN relaxation, 128 runs (159 atoms): 99 to 938 s each on 16 vCPUs (AMD EPYC, Intel Xeon).", "HSE06 single point, 4 runs (159 atoms): 542 to 815 s each on 16 vCPUs (AMD EPYC, Intel Xeon)."]}